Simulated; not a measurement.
{"formula": "Sc2InSe4", "space_group": "Cmcm", "property": "lattice thermal conductivity", "of": {"temperature_K": 300}, "method": {"name": "the phonons' Boltzmann equation with three-phonon, four-phonon and isotope scattering but none by electrons, and wave-like tunnelling between branches, on forces from r²SCAN", "program": "The DFT code, phono3py 4.13 and FourPhonon 1.3, with our own scripts for the force constants", "known_error": "In our tests near 300 K, some in PBEsol, crystals that were too anharmonic for this method or had imaginary modes came out at 0.3 to 4 times the measured value."}, "notes": ["The crystal is taken as perfectly ordered, and any mixing of its elements on one kind of site, as in a solid solution, would usually lower the conductivity, and greatly if their masses differ widely.", "In r²SCAN the crystal has no gap, or one of under 0.1 eV. Heat that electrons carry, which is most of a good metal's, is left out, and so is their scattering of phonons. In our test, InAs, InSb and black phosphorus, whose calculated gaps are under 0.1 eV, came within 13% of their measured conductivities. Cu, TiC and θ-TaN came within 15% of the lattice's part in published calculations that have that scattering, but W was 4 times as high. Al was about 2 to 3.5 times as high as published even without it. TiN, HfN, TaC and NbC, which were checked for their high values, were 4 to 9 times as high as published lattice parts.", "An element's sites are numbered in the order in which the structure lists them.", "The supercells' electrons are smeared by 0.2 eV, which weakens any anomaly that comes from the Fermi surface.", "Wavevectors q are in the reciprocal axes of the conventional cell. After ≡ comes the shortest equivalent one."], "caution": "Some of these results are doubtful; see the notes after them.", "values": {"conductivity_W_per_m_K": null}, "structure": {"cell": {"a": 3.829, "b": 12.826, "c": 13.564}, "sites": [["Sc", "8f", 0, 0.3645, 0.0648], ["In", "4c", 0, 0.1046, 0.25], ["Se", "4a", 0, 0, 0], ["Se", "4c", 0, 0.4477, 0.25], ["Se", "8f", 0, 0.272, 0.6141]], "relaxed_in": "r²SCAN", "starting_structure": "a calculated one from the Alexandria database"}, "ground_state": {"method": "r²SCAN", "program": "dft", "energy_above_hull_meV_per_atom": 111, "magnetic_order": "none"}, "notes_on_the_results": {"notes": ["The conductivity isn't settled, since at 300 K the calculated widths of its phonons are on average 9.9% of their frequencies, and we trust this perturbation theory only up to 8%. The fitted force constants give no imaginary phonon.", "The solution itself came to 0.71 W/(m K), as a mean over directions. That and the figures below may be far off, and count as no values. In our tests, crystals that were too anharmonic mostly came out at 0.4 to 0.9 times their measured conductivities, but CuI at 4 times. The force constants were fitted to the forces in 100 randomly displaced supercells, without the long-range forces of Born charges, which need a gap.", "By direction, the solution came to 0.97 W/(m K) along a, 0.57 along b and 0.57 along c.", "The heat capacity is 1.67 MJ/(m³ K). In displacements as large as classical thermal motion's, the cubic forces are 21% of the harmonic ones. The strongest bonds set that figure, which says little of a loosely held atom. Over all the modes, most of which carry little heat, the phonons' widths are on average 9.9% of their frequencies. Four-phonon collisions make 24% of the scattering of those that carry the heat.", "Half of the heat is carried by phonons below 73 cm⁻¹, and nine tenths below 216, in a spectrum that reaches 282. Half is carried by free paths of over 1.6 nm, in modes that hold 5.1% of the heat capacity. Half is carried by phonons that are faster than 1.4 km/s, and half by those that live longer than 1.3 ps. These medians follow whichever modes still carry the heat, so more scattering can raise them.", "By frequency, in steps of 25 cm⁻¹ from zero, the shares of the heat are 17, 23, 11, 15, 6, 6, 5, 5, 4 and 3%, with 5% above 250. By branch, counted from the lowest at each wavevector, the first 6 carry 7, 6, 6, 13, 10 and 2%, and the other 36 together 57%.", "These are the 8 modes with the largest shares of the heat on this mesh of 450 wavevectors, each with its number of equivalent wavevectors, its frequency, speed and lifetime, and their joint share: branch 4 at q = (0, 1/5, 0), ×2, 23 cm⁻¹, 4.3 km/s, 19 ps, 5.3%; branch 4 at q = (1/15, 0, 0), ×2, 27 cm⁻¹, 4.3 km/s, 13 ps, 4.5%; branch 5 at q = (0, 0, 1/3), ×2, 35 cm⁻¹, 3.9 km/s, 8.4 ps, 3.7%; branch 1 at q = (0, 1/5, 0), ×2, 12 cm⁻¹, 2.3 km/s, 29 ps, 2.4%; branch 3 at q = (1/15, 1/5, 0), ×4, 21 cm⁻¹, 2.5 km/s, 9.0 ps, 1.9%; branch 4 at q = (1/15, 1/5, 0), ×4, 32 cm⁻¹, 3.3 km/s, 4.3 ps, 1.4%; branch 5 at q = (0, 1/5, 1/3), ×4, 39 cm⁻¹, 2.5 km/s, 5.0 ps, 1.4%; branch 2 at q = (0, 0, 1/3), ×2, 19 cm⁻¹, 1.9 km/s, 13 ps, 1.4%. The modes nearest Γ also stand for the longer waves that the mesh misses, so their shares, and those of the lowest frequencies, depend on the mesh. The four-phonon rates are sampled at random, so the lifetime and share of a mode that is scattered mostly that way can be far off.", "It would be 28% higher without four-phonon scattering, 1% higher with one isotope of each element, and the same by relaxation times. Tunnelling between modes gives 32% of it, or 0.23 W/(m K), which is left out of the shares of the heat above. Our own correction for the longest sound waves, which phono3py's mesh samples poorly, gives 7% of the conductivity. In grains of 100 nm, whose walls scatter every phonon, it is 0.66 W/(m K), or 93% as much. That includes 0.23 W/(m K) of tunnelling, which was calculated again with the walls' scattering added to the modes' widths. Of the heat in those grains, tunnelling aside, half is carried below 82 cm⁻¹ and nine tenths below 218, and the lowest three branches carry 18%. With tunnelling, the conductivity within such a grain is 0.92 W/(m K) along a, 0.51 along b and 0.54 along c. Tunnelling isn't calculated again for the mean values without four-phonon scattering and with one isotope of each element, but is held at 0.23 W/(m K).", "By the fitted force constants, the lowest optical mode at Γ is 16 cm⁻¹, with 55% of its kinetic energy on Se (40% on Se1 and 13% on Se3) and 37% on In; and the lowest mode of the waves that double the cell, at the zone-boundary point q = (1, 0, 0) ≡ (0, 1, 0), is 15 cm⁻¹, moving the atoms mostly along c, with 55% of its kinetic energy on In and 39% on Se (32% on Se1). Under 40 cm⁻¹ the fit can be off by tens of cm⁻¹, and can hide a weak instability. A mode can be low because its atoms are heavy, so these shares needn't show which atom is held most loosely.", "At 300 K its phonons are strongly damped. Heat then also shifts their frequencies, which is left out, and can change the value by a third or more.", "In its harmonic spectrum, by frozen waves, a mode at Γ or on the zone's boundary is too soft, beside the calculation's noise, to be sure of its frequency or that it's real."]}, "run_times": {"this_property": ["Drawing of randomly displaced supercells: 1 s on 4 vCPUs (AMD EPYC).", "r²SCAN single point, 104 runs: from 17 s (42 atoms, 18 k-points) to 1.9 min (70 atoms, 18 k-points) on 16 vCPUs, summing to 78 min.", "phono3py and FourPhonon, phonon Boltzmann transport with three-phonon scattering and randomly sampled four-phonon processes, after a fit of force constants to given forces (14 atoms, 450 three-phonon q-points): 2.9 min on 16 vCPUs (AMD EPYC).", "Together these used 22 vCPU-hours."]}}